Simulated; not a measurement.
{"formula": "ZrAuIn2", "space_group": "P4/mmm", "property": "relaxed structure and formation energy", "method": {"name": "r²SCAN", "program": "dft", "known_error": "On alloys and other crystals with few anions or none in our tests, it missed measured formation enthalpies by 0.05 eV per atom and volumes by 1.5% on average. Its competing phases and elements may have used any of our builds. Put on one zero, their energies agreed within 0.13 meV per atom in nine of ten, but about one magnetic run in fifty ended in another state."}, "notes": ["A learned potential took the relaxation's first steps, and DFT finished it. No distortion of lower symmetry was looked for, except any that an order of spins or orbitals brings, so the crystal may be unstable against one.", "The values with spin–orbit coupling rest on a further run, with no atom moved. All the others leave it out.", "The hull is built from a list of measured and predicted phases of these elements, in the same method. Most of those were relaxed by a learned potential and then loosely by DFT, which in a few left the potential's cell as it was.", "In our tests the cohesive energies of 22 transition metals missed by 0.4 eV per atom on average, and a compound carries its elements' errors in proportion.", "The states at the Fermi level are averaged over about 0.1 eV.", "The formation energy is relative to ω-Zr (lower in r²SCAN than its usual form), fcc Au and tetragonal In.", "Our list of phases has no other structure of this formula, so none was compared."], "values": {"formation_energy_eV_per_atom": -0.45, "energy_above_hull_meV_per_atom": 39, "cohesive_energy_eV_per_atom": 3.93, "band_gap_eV": 0.0, "states_at_fermi_level_per_eV_per_atom": 0.39, "unenhanced_sommerfeld_coefficient_mJ_per_K2_per_mol_of_atoms": 0.93, "density_g_per_cm3": 10.45, "volume_Å3_per_atom": 20.57, "magnetic_order": "none", "formation_energy_with_spin_orbit_eV_per_atom": -0.459, "band_gap_with_spin_orbit_eV": 0.0, "states_at_fermi_level_with_spin_orbit_per_eV_per_atom": 0.39, "dimensions_of_bonding": 3, "is_polar": false, "nearest_neighbours_Å": {"Au–In": 3.06, "Zr–In": 3.06}, "neighbours": {"Zr": "8 In at 3.06 Å and 4 Au at 3.12 Å [cuboctahedron]", "Au": "8 In at 3.06 Å and 4 Zr at 3.12 Å [cuboctahedron]", "In": "4 Zr at 3.06 Å, 4 Au at 3.06 Å and 4 In at 3.12 Å [cuboctahedron]"}, "lowest_mixture_of_other_formulas": [{"formula": "ZrAuIn", "space_group": "F-43m", "share_of_atoms": 0.562, "formation_energy_eV_per_atom": -0.617, "structure_is_from": "the Materials Project"}, {"formula": "ZrIn3", "space_group": "I4/mmm", "share_of_atoms": 0.25, "formation_energy_eV_per_atom": -0.335, "structure_is_from": "the Materials Project"}, {"formula": "AuIn2", "space_group": "Fm-3m", "share_of_atoms": 0.188, "formation_energy_eV_per_atom": -0.312, "structure_is_from": "the Materials Project"}], "energy_above_that_mixture_meV_per_atom": 39}, "structure": {"cell": {"a": 4.409, "c": 4.233}, "sites": [["Zr", "1a", 0, 0, 0], ["Au", "1c", 0.5, 0.5, 0], ["In", "2e", 0, 0.5, 0.5]], "relaxed_in": "r²SCAN", "before_relaxation": {"source": "a calculated one from the Alexandria database", "space_group": "P4/mmm", "cell": {"a": 4.433, "c": 4.281}, "sites": [["Zr", "1a", 0, 0, 0], ["Au", "1c", 0.5, 0.5, 0], ["In", "2e", 0, 0.5, 0.5]]}}, "notes_on_the_results": {"notes": ["The relaxed crystal is itself among the listed phases, one from Alexandria.", "No lower state came from starting with parallel or opposed spins."]}, "run_times": {"relaxation_and_ground_state": ["The learned potential PET-MAD, first guess at the structure, which DFT may not use (4 atoms): 9 s on 4 vCPUs (Intel Xeon).", "r²SCAN single point, 10 runs: from 7 s (4 atoms, 108 k-points, spin-polarised) to 20 s (8 atoms, 192 k-points, spin-polarised, light settings) on 4 vCPUs (AMD EPYC), summing to 1.9 min.", "r²SCAN relaxation (4 atoms, 432 k-points, 4 steps): 11 s on 4 vCPUs (AMD EPYC).", "r²SCAN relaxation (4 atoms, 2,592 k-points, 4 steps): 11 s on 16 vCPUs (AMD EPYC).", "r²SCAN single point with band energies (4 atoms, 588 k-points, bands at 249 k-points): 11 s on 4 vCPUs (AMD EPYC).", "r²SCAN single point with density of states (4 atoms, 2,000 k-points): 21 s on 4 vCPUs (AMD EPYC).", "r²SCAN+SOC single point with density of states (4 atoms, 2,000 k-points): 19 s on 16 vCPUs (AMD EPYC).", "Together these used 19 vCPU-minutes."]}}